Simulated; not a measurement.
{"formula": "LiYb2F7", "space_group": "Cmm2", "property": "magnetic ground state among collinear orders", "method": {"name": "r²SCAN", "program": "dft", "known_error": "On compounds of Ce, Yb and the actinides in our tests, it told rightly whether a magnet has a net moment or is an antiferromagnet in 29 of 41, and gave moments to 30 of 43 that have no magnetic order. Its competing phases and elements may have used any of our builds. Put on one zero, their energies agreed within 0.13 meV per atom in nine of ten, but about one magnetic run in fifty ended in another state."}, "notes": ["The moments are spins alone, and a site's is that within a sphere whose radius is about 0.4 of its atom's shortest bond.", "The values with spin–orbit coupling rest on a further run, with no atom moved and the spins started along c. All the others leave it out.", "r²SCAN binds trivalent Yb too weakly, by about 0.6 eV for each Yb atom beyond its usual error, and divalent YbCl₂ by 0.4, in our tests against measurement. It also puts Yb's filled 4f levels too high, which narrows the gap of a compound of divalent Yb or closes it.", "Beside the open 4f shell of trivalent Ce, Eu or Yb, the gap in r²SCAN usually opens at the 4f levels, and was 4 to 8 times too narrow in our tests on five oxides.", "With spin–orbit coupling a gap in r²SCAN is usually too narrow, so it needn't be nearer the real one than the gap without."], "caution": "Some of these results are doubtful; see the notes after them.", "structure": {"cell": {"a": 6.866, "b": 10.896, "c": 4.281}, "sites": [["Li", "2a", 0, 0, 0], ["Yb", "4e", 0, 0.3068, 0.0047], ["F", "2b", 0, 0.5, 0.0429], ["F", "4e", 0, 0.2976, 0.5052], ["F", "8f", 0.1858, 0.139, 0.9993]], "relaxed_in": "r²SCAN", "starting_structure": "a guess, made by putting other elements into another crystal's structure, and relaxing or resizing it with learned potentials"}, "values": {"magnetic_order": "antiferromagnetic", "kind_of_order_is_decided_in_this_method": true, "net_moment_μB_per_formula_unit": 0.0, "site_moments_μB": {"Yb": [0.97, -0.97]}, "with_spin_orbit": {"sizes_of_spin_moments_μB": {"Yb": 0.89}}, "without_it_on_the_same_k_points": {"sizes_of_spin_moments_μB": {"Yb": 0.97}}, "list_of_orders": [{"order": "the ground state's order (spins opposed in half of the Yb–Yb pairs at 3.65 Å, none at 4.21 Å and none at 4.28 Å)", "energy_meV_per_magnetic_atom": -4.4}, {"order": "spins opposed in half of the Yb–Yb pairs at 3.65 Å, all at 4.21 Å and none at 4.28 Å", "energy_meV_per_magnetic_atom": -4.2}, {"order": "spins opposed in half of the Yb–Yb pairs at 3.65 Å, none at 4.21 Å and all at 4.28 Å", "energy_meV_per_magnetic_atom": -4.2}, {"order": "spins opposed in half of the Yb–Yb pairs at 3.65 Å, all at 4.21 Å and all at 4.28 Å", "energy_meV_per_magnetic_atom": -4.0}, {"order": "parallel spins", "energy_meV_per_magnetic_atom": 0}]}, "ground_state": {"method": "r²SCAN", "program": "dft", "energy_above_hull_meV_per_atom": 70}, "notes_on_the_results": {"notes": ["By their coarse meshes of k-points, the list's energies can be several meV off.", "Spins are opposed in half of the Yb–Yb pairs at 3.65 Å and in none at 4.21 Å. The spins form (110) layers 2.2 to 3.6 Å apart, two up and two down. The pairs that F bridges at over 140° are Yb–F–Yb at 4.21 Å (171°) and 4.28 Å (175°), all parallel.", "This is the lowest state found from 13 collinear starts. The list's distances and energies, per Yb, are from rougher runs with fewer k-points, on the structure relaxed from parallel spins. With the full k-points, and relaxed only where that promised a gain, this state lies 4.4 meV per Yb below parallel spins. Relaxing this order promised next to no gain, so its structure is the one to which the parallel start relaxed. The list leaves out further states, from +0.1 up."]}}